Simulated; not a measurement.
{"formula": "V2O5", "space_group": "Pmmn", "property": "point defect", "of": {"defect": "Si on V's site"}, "method": {"name": "r²SCAN+rVV10 supercell at one k-point, searched from several starting structures in PBEsol, relaxed in VASP, given its energies by single points in our DFT code, corrected for its size, and set against HSE06's band edges", "program": "VASP 6.6.1 for the supercells' structures, with our DFT code for their energies, our DFT code for the band edges and the permittivity, and pydefect 0.10.1 for the correction", "known_error": "Twenty-four acceptors' levels were 0.26 eV from measured ones on average, and mostly too deep; formation energies were 0.5 eV off for Schottky and Frenkel pairs, nearly all in halides, and a like calculation of neutral oxygen vacancies was 0.8 eV off. All those tests but the oxygen vacancies' had VASP's energies for the supercells, and not our DFT code's. The cells weren't relaxed again in our DFT code, which would usually change the energies only slightly. A capture's relaxation and emission peak are more sensitive to that."}, "notes": ["Charges from +3 to −1 were calculated, in a supercell of 112 atoms whose images lie 11.0 Å apart. There, at one mean-value k-point, away from Γ, VASP relaxed 14 defect structures with PBEsol, and then, with r²SCAN+rVV10, the best at each charge that the defect held. A relaxation stops, often at its first step in the second functional, once it is predicted to gain under 4 meV more in the first or 8 meV in the second, and that gain is counted. One that runs out of steps may have up to 50 meV left. The size correction (after Kumagai and Oba) uses a static permittivity of 5 to 27 by axis.", "This Si has no valence electron left to give once the defect's charge is −1, so at +1 the further holes are on the host's atoms, some of which may have formed a new bond. Only the nearest neighbours are listed, so longer bonds may be left out. In such a compound of V, HSE06's gap may be too wide as well as too narrow, and the levels' depths err with it. The edges' error also passes into the formation energies of charged states, and of those with a shallow or localised carrier.", "The remaining notes are on the crystal's structure and ground state.", "A real form can lie above another if it is made at high pressure or temperature. DFT can also misrank two forms, as r²SCAN puts rutile above anatase, and hcp Co above bcc.", "In our tests on thirteen oxides of pentavalent V, the gap in r²SCAN was from 13% narrower than the measured one to 30% wider, and more often wider."], "caution": "The crystal's structure or ground state is in some doubt; see the notes after the results.", "values": {"host_band_gap_eV": 3.26, "stable_charges": null, "transition_levels": [{"charges": "+2/+1", "above_valence_band_eV": 1.25, "below_conduction_band_eV": 2.01}, {"charges": "+1/0", "above_valence_band_eV": null, "below_conduction_band_eV": null}, {"charges": "0/-1", "above_valence_band_eV": null, "below_conduction_band_eV": null}], "formation_energy_with_fermi_level_at_valence_band_top_eV": {"+2": -0.03, "+1": null, "0": 2.83, "-1": 4.8}, "formation_energy_with_fermi_level_in_mid_gap_eV": null, "growth_for_these_energies": {"favours_the_defect": "most", "chemical_potentials_from_elements_at_0_K_eV": {"Si": -6.97, "V": -5.98}, "in_equilibrium_with": ["solid V₃O₇ from the Materials Project", "solid SiO₂ from the Materials Project"]}, "unpaired_electrons": {"+2": 1, "+1": null, "0": 1, "-1": 0}, "capture_of_a_carrier": {"charge_before": -1, "captures": "hole", "zero_phonon_line_eV": 1.97, "relaxation_energy_eV": null, "mean_phonon_energy_meV": null, "huang_rhys_factor": null, "classical_barrier_to_nonradiative_capture_eV": null, "emission_peak_if_radiative_eV": null, "emission_width_at_300_K_eV": null}}, "structure": {"origin_choice": 2, "cell": {"a": 3.535, "b": 11.563, "c": 4.222}, "sites": [["V", "4e", 0.25, 0.1018, 0.1119], ["O", "2a", 0.25, 0.25, 0.0065], ["O", "4e", 0.25, 0.1032, 0.4852], ["O", "4e", 0.25, 0.5687, 0.9962]], "relaxed_in": "r²SCAN+rVV10", "starting_structure": "a measured one from the Crystallography Open Database"}, "ground_state": {"method": "r²SCAN+rVV10", "program": "our DFT code", "energy_above_hull_meV_per_atom": 13, "magnetic_order": "none"}, "notes_on_the_results": {"notes": ["Aligned by the mean electrostatic potential, HSE06's valence-band top lies 0.66 eV below r²SCAN+rVV10's, and its conduction-band bottom 0.59 eV above r²SCAN+rVV10's, whose gap is 2.01 eV with the supercell's settings. Unless it is said below, a deep level stays put while those edges move, so its depth changes by that edge's shift.", "The formation energies and levels are from single points in our DFT code with r²SCAN+rVV10, at the same k-point, on the structures that VASP relaxed: the perfect cell's and the defect's at charges of +3, +2, +1, 0 and −1. The elements' energies are our DFT code's too, as the chemical potentials are. The structures, the spins, the orbitals that decide which states count and the relaxation that follows a capture are VASP's. So are r²SCAN's own gap and band edges above, and the energy by which the perfect crystal traps a carrier, which therefore compares only roughly with the energies here.", "At a charge of −1, it has 5 O at 1.59 to 1.82 Å, where V had 4 O at 1.58 to 1.87 Å, and lies 0.3 Å off the site. At a charge of 0, with one unpaired electron and 75% of the atoms' spin on one O, it has 5 O at 1.67 to 1.77 Å, where V had 4 O at 1.58 to 1.87 Å. At a charge of +1, it has 6 O at 1.73 to 1.82 Å, where V had 4 O at 1.58 to 1.87 Å, and lies 0.7 Å off the site, and one O atom has moved 1.0 Å off its site. At a charge of +2, with one unpaired electron and 84% of the atoms' spin on two O, it has 6 O at 1.69 to 1.87 Å, where V had 4 O at 1.58 to 1.87 Å, and lies 0.9 Å off the site, and one O atom has moved 1.0 Å off its site.", "At a charge of −1 the defect can capture a hole from the valence-band top, which frees 1.97 eV. The energy that the atoms then give to phonons is uncertain, since before they move the captured carrier may lie partly in a band, so it isn't given, and nor is what follows from it. Any error in HSE06's gap passes into these energies. The hole is taken from its band's edge, though by this method it first traps itself in this crystal, by 0.38 eV, which would lower the zero-phonon line by as much.", "O₂ is taken as no richer than at 1000 K and 1 bar, and all else is at 0 K. With the Fermi level near enough to the valence-band top its energy is below zero, so it would form until it had pushed the Fermi level back.", "With two or more holes, this defect may have a lower structure than the search found, since two O atoms can then bond, and not every pair was tried. So the values that this is likeliest to change aren't given, and the others are for the structures that were found.", "The remaining notes are on the crystal's structure and ground state.", "The crystal's relaxation began in space group Pmn2_1 with 14 atoms in the primitive cell, and ended within 0.03 Å of the higher symmetry of space group Pmmn.", "The crystal lies 13 meV per atom above another structure of this formula, one from our own calculations in space group P4/n."]}, "run_times": {"this_property": ["Our DFT code, r²SCAN single point, 2 runs (14 atoms): 6 s (48 k-points) and 9 s (224 k-points) on 4 vCPUs (AMD EPYC).", "Our DFT code, r²SCAN single point with band energies (14 atoms, 48 k-points, bands at 97 k-points): 7 s on 16 vCPUs (AMD EPYC).", "Our DFT code, r²SCAN single point with band energies, 3 runs (14 atoms): from 8 s (48 k-points, bands at 31 k-points) to 9 s (120 k-points, bands at 4 k-points) on 4 vCPUs (AMD EPYC), summing to 25 s.", "Our DFT code, HSE06 single point with band energies (14 atoms, 64 k-points, bands at 3 k-points): 49 s on 16 vCPUs (AMD EPYC).", "Our DFT code, r²SCAN DFPT Γ-point phonons, permittivity and Born charges with their ground state (14 atoms, 100 k-points, further k-points of its own for the field's response): 31 s on 16 vCPUs (AMD EPYC).", "pydefect, finite-size charge corrections, 16 runs: 2 to 3 s each on 4 vCPUs (Intel Xeon), summing to 41 s.", "Our DFT code, r²SCAN+rVV10 single point, 6 runs (112 atoms, 1 k-point): from 31 s (charged cell) to 2.2 min (spin-polarised, charged cell) on 4 vCPUs (Intel Xeon), summing to 6.2 min.", "Our DFT code, r²SCAN+rVV10 single point with band energies (14 atoms, 120 k-points, bands at 4 k-points): 12 s on 4 vCPUs (Intel Xeon).", "Its runs, timed or not, include those on the perfect crystal, and any on an element, but not those behind its hull of competing phases."]}}